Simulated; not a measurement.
{"formula": "TiRu", "space_group": "Pm-3m", "property": "relaxed structure and ground state", "method": {"name": "vdW-DF-cx", "program": "VASP 6.6.1", "in_general": "The crystal is relaxed with density functional theory in VASP, a plane-wave PAW code, using vdW-DF-cx, a nonlocal van der Waals functional, with spin. DFT starts from a learned potential's guess (PET-MAD or PET-OMat) where that lies near the starting structure, and from the starting structure too where the guess goes far. A few collinear magnetic orders are tried wherever a moment survives, and the relaxation keeps the starting symmetry unless such an order lowers it. All this is at 0 K, for perfectly ordered crystals, without zero-point energy, spin–orbit coupling or a Hubbard U. VASP gives the energies, forces and stresses, and our own optimiser moves the atoms and the cell, with the stress corrected for the finite cutoff."}, "structure": {"cell": {"a": 3.05}, "sites": [["Ti", "1a", 0, 0, 0], ["Ru", "1b", 0.5, 0.5, 0.5]], "relaxed_in": "vdW-DF-cx", "starting_structure": "a measured one from the Crystallography Open Database", "before_relaxation": {"space_group": "Pm-3m", "cell": {"a": 3.07}, "sites": [["Ti", "1a", 0, 0, 0], ["Ru", "1b", 0.5, 0.5, 0.5]]}}, "values": {"volume_Å3_per_atom": 14.19, "density_g_per_cm3": 8.72, "formation_energy_eV_per_atom": -0.757, "band_gap_eV": 0.0, "magnetic_order": "none"}, "measured": ["Measured at an unlisted temperature: a = 3.070 Å (Russian Metallurgy, page 155, 1973; COD 1537946). The relaxed volume is 1.9% smaller."], "notes_on_the_results": {"notes": ["Relaxed TiRu: space group Pm-3m, 2 atoms in the primitive cell, 14.19 Å³ per atom, 8.72 g/cm³", "Neighbours: Ti has 8 Ru at 2.64 Å and 6 Ti at 3.05 Å. Ru has 8 Ti at 2.64 Å and 6 Ru at 3.05 Å.", "Formation energy: −0.757 eV per atom, from ω-Ti (space group P6/mmm; vdW-DF-cx puts this form 14 meV per atom lower than hcp Ti) and hcp Ru (space group P6_3/mmc).", "Magnetism: no moments. No lower state came from starting with parallel spins.", "Band gap (vdW-DF-cx): none, so it is a metal. Its electrons could fill whole bands, but these overlap the next by at least 1.65 eV. The density of states at the Fermi level, averaged over about 0.1 eV, is 0.26 per eV per atom."]}, "run_times": {"this_calculation": ["VASP, vdW-DF-cx single point, 3 runs (2 atoms, light settings): from 11 s (256 k-points, spin-polarised) to 23 s (1,372 k-points, spin-polarised) on 16 vCPUs, summing to 55 s.", "The learned potential PET-OMat, finite-difference Hessian to precondition DFT's relaxation, 2 runs (2 atoms): 14 to 15 s each on 4 vCPUs (AMD EPYC).", "VASP, vdW-DF-cx relaxation, 2 runs (2 atoms, 3 steps): 43 s (1,458 k-points) and 46 s (4,000 k-points) on 16 vCPUs (AMD EPYC).", "VASP, vdW-DF-cx single point with band energies (2 atoms, 1,458 k-points, bands at 140 k-points): 23 s on 16 vCPUs (AMD EPYC).", "Together these used 46 vCPU-minutes."]}}